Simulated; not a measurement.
{"formula": "PuAm2O6", "space_group": "P-3m1", "property": "electric field gradients and quadrupole couplings", "method": {"name": "r²SCAN+U (U = 1 eV on Pu)", "program": "dft", "known_error": "In our tests on 74 crystals, none a known magnet or with a U, 83 quadrupole couplings lay typically 10% from the measured ones, but small ones can be far off, and in four salts with nearly degenerate d orbitals Fe's Mössbauer splittings were mostly 1.6 to 3 times too large."}, "notes": ["The gradients are for atoms at rest. Vzz is the tensor's principal value of largest size. A coupling is the size of eQVzz/h, for the isotope's tabulated quadrupole moment Q (Stone, IAEA, INDC(NDS)-0833, 2021). A site's number counts its element's sites in the structure's order.", "Spin–orbit coupling is left out, which can move the gradients at and beside Pu and Am. In our tests it moved some heavy elements' by next to nothing, and Bi's in Bi₂Se₃ by over half.", "The gradients are those of the magnetic state, whose order, uneven filling of the orbitals or slight distortion can give a site a gradient or an asymmetry that the structure's symmetry forbids. Where it makes a site's atoms differ, the largest is given. An NQR line leaves out the hyperfine field of that order, which would split it.", "The remaining notes are on the crystal's structure and ground state.", "Nearly all the compounds of Am from which the hull is built are copies of like elements' compounds, so a missing competing phase is likelier than usual.", "A partly filled 5f shell has several states in r²SCAN, and a calculation can end in one that is up to 0.1 eV per atom above the lowest, with another gap and another ranking of the magnetic orders. In our tests against measurement, r²SCAN bound trivalent americium too weakly, by about 0.8 eV for each Am atom, and tetravalent by 0.4. So it can make americium divalent where it really isn't.", "The ground state's moments on plutonium and americium are the spins alone, without the orbital moments that spin–orbit coupling brings. The real moments on plutonium and americium, and their order, may be quite different, or they may vanish.", "r²SCAN+U can choose the wrong magnetic order, or give one to a crystal that really has none."], "caution": "Some of these results are doubtful; see the notes after them.", "values": {"sites": {"Pu": {"Vzz_1e21_V_per_m2": null}, "Am": {"Vzz_1e21_V_per_m2": null}, "O1": {"Vzz_1e21_V_per_m2": -0.97, "asymmetry": 0.0, "Vzz_axis": "along c (towards a neighbouring Pu)", "isotope": "17O", "quadrupole_coupling_size_MHz": 0.6, "highest_NQR_line_MHz": 0.18}, "O2": {"Vzz_1e21_V_per_m2": 0.66, "asymmetry": 0.0, "Vzz_axis": "along c (towards a neighbouring Am)", "isotope": "17O", "quadrupole_coupling_size_MHz": 0.408, "highest_NQR_line_MHz": 0.123}, "O3": {"Vzz_1e21_V_per_m2": -0.11, "asymmetry": 0.0, "Vzz_axis": "along c (towards a neighbouring Am)", "isotope": "17O", "quadrupole_coupling_size_MHz": 0.068, "highest_NQR_line_MHz": 0.021}}}, "structure": {"cell": {"a": 3.804, "c": 9.378}, "sites": [["Pu", "1a", 0, 0, 0], ["Am", "2d", "1/3", "2/3", 0.334], ["O", "2c", 0, 0, 0.2507], ["O", "2d", "1/3", "2/3", 0.0804], ["O", "2d", "1/3", "2/3", 0.5826]], "relaxed_in": "r²SCAN+U (U = 1 eV on Pu)", "starting_structure": "a guess, made by putting other elements into another crystal's structure, with its cell estimated from like compounds, by learned potentials and a fit to DFT's volumes"}, "ground_state": {"method": "r²SCAN+U", "program": "dft", "energy_above_hull_meV_per_atom": 7, "magnetic_order": "ferromagnetic"}, "notes_on_the_results": {"notes": ["In 10²¹ V/m², Vzz comes out as +10.6 (asymmetry 0.00) at Pu and +3.16 (asymmetry 0.00) at Am. That isn't given as a value, since the f shell may be partly filled, and this calculation can't be relied on for which of its orbitals are filled.", "At O3, a coarser mesh of k-points changes the gradient by 10%.", "By Löwdin's projections, O1's p orbital along the axis of Vzz holds 1.62 electrons, and the two across it 1.59 each on average; O2's p orbital along the axis of Vzz holds 1.59 electrons, and the two across it 1.61 each on average; O3's p orbital along the axis of Vzz holds 1.59 electrons, and the two across it 1.59 each on average. These counts move charge from anions to cations, so they compare only between sites with like neighbours, and to about 0.03 electron. In our tests an imbalance of under 0.2 electron followed the gradient poorly.", "The remaining notes are on the crystal's structure and ground state.", "The electrons with a U may settle in several states, and this is the lowest that a search found in this cell.", "r²SCAN puts the filled 5f levels of americium too high and the empty ones too low, which can close a gap, and then makes its magnetic order unreliable. Such salts are usually insulators, so the real crystal may well have a gap."]}, "run_times": {"this_property": ["r²SCAN+U single point with electric field gradients, 2 runs (9 atoms, spin-polarised): 43 s (2,023 k-points) and 1.8 min (3,888 k-points) on 16 vCPUs (AMD EPYC).", "r²SCAN+U single point (9 atoms, 882 k-points, spin-polarised): 27 s on 16 vCPUs (AMD EPYC).", "Together these used 47 vCPU-minutes."]}}